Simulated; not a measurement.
{"subject": "Diffusion of one Ta adatom on monolayer h-BN", "series": ["Adatoms on monolayer h-BN, in which the adatom changes", "Ta adatoms on free-standing monolayers, in which the monolayer changes"], "substrate": "The cell has B₂₅N₂₅ and one adatom, in 12.50 × 12.50 Å at 60°, and is 15.5 Å high. The sheet is free-standing, with no atom held, and its unstrained r²SCAN+rVV10 lattice constant is 2.499 Å. The clean slab was relaxed in each semilocal method, also from one random shake, which found nothing lower by over 0.02 eV.", "method": {"r²SCAN+rVV10": "Plane-wave PAW in the DFT code, with a cutoff of 510 eV (the middle of a smooth one), 2 × 2 k-points centred on Γ, Gaussian smearing of 0.01 eV extrapolated to zero, and a dipole correction. Spin is collinear, with a free moment. Each site and saddle is converged to 0.03 eV/Å on DFT's own forces, and each saddle's DFT curvature along its path is negative or nearly zero, unless a doubt says otherwise. Forces had an SCF tolerance of 1e-6 eV an atom, which is looser than the default. Each energy had the default, and the program's search for lower electronic states.", "rev-vdW-DF2": "Converged in the same way at its own lattice constant (+0.4%), with a cutoff of 510 eV. Its points began at r²SCAN+rVV10's, and it had no search of its own for other sites or paths.", "PBEsol": "Converged in the same way at its own lattice constant (+0.2%), with a cutoff of 510 eV. r²SCAN+rVV10's points didn't give its barriers, so it had a search of its own, from those paths.", "HSE06+D3(BJ)": "Single points on r²SCAN+rVV10's structures, at 510 eV, with the search for lower electronic states. D3 has its published weights, under which its coefficients can jump along a path, so the barriers are HSE06's without it. Only each route's highest saddle was repeated.", "search": "The learned potential PET-MAD-S v1.6.0 and then PET-OMat-S v1.0.0, corrected to this case's 42 r²SCAN+rVV10 points, proposed the structures. From 6 unlike places it found 2 sites and traced 2 paths between sites. Exchange with the surface's atoms isn't covered. Every energy here is DFT's, but which sites a saddle joins, and the stability of each point in other directions, rest on that corrected potential.", "left_out": "The energies have no zero-point or thermal part, and no spin–orbit coupling. The cell is neutral, and the surface has no defects but those named."}, "known_errors": ["Against 87 measured barriers on flat faces, mostly of metals, r²SCAN+rVV10's median error is 26% (0.08 eV), more often too high than too low, which misses our mark of 20%. Between cases that share an adatom or a substrate and differ by over 0.1 eV, it has the right order in 169 of 186 pairs, with a mean error of 47% of the mean difference. The measurements have errors too, and those of different laboratories sometimes differ severalfold. Only 9 of them aren't on metals (Ge(001), Si(001), TiO2(110), graphene), and there the median error is 31% (0.09 eV), or 26% in PBEsol.", "Against 26 measured adsorption energies of metal atoms, nearly all on metals, r²SCAN+rVV10's median error is 26% (0.53 eV; always guessing the measured median gives 15%), and it binds too strongly in 21. That misses our mark of 10%.", "A harder search from other starts, begun on another potential, was made for 10 random cases of this sort. It changed 1 of 8 barriers by over 0.03 eV (+0.03 eV), and 1 more had a value in only one of the searches. Rearranged structures are only met by chance, and it met one over 0.1 eV below the usual search's lowest in none of those cases. In one its lowest site was 0.4 eV (15%) higher.", "In 5 random cases on sheets, a wider cell changed barriers by a mean of 0.01 eV (2% of their mean size) and at most 0.02 eV, and adsorption energies by a mean of 0.03 eV (1% of their mean size) and at most 0.08 eV. In 1 case the larger cell gave no barrier."], "meanings": "An adsorption energy is from the clean slab and the free atom, and is negative where the atom binds. A barrier for hopping is the highest saddle on the lowest route that was found from the adatom's lowest site to a copy of it, less that site's energy. A structure counts as rearranged, and not as a site, if an atom of the slab has left its place, or if the adatom lies over 2 Å below where it would touch the slab from above (by covalent radii).", "doubts": ["Some of these results are doubtful; see the notes after them."], "energies_eV": {"barrier for hopping, in the easiest direction": {"r²SCAN+rVV10": 0.182, "rev-vdW-DF2": 0.086, "PBEsol": 0.293, "HSE06": 0.251}, "adsorption energy": {"r²SCAN+rVV10": -0.804, "rev-vdW-DF2": -0.692, "PBEsol": -1.122, "HSE06+D3(BJ)": -0.637}}, "agreement_between_methods": ["The barrier for hopping spans 0.207 eV among these 4 methods, or 102% of their mean size.", "The adsorption energy spans 0.485 eV among these 4 methods, or 60% of their mean size.", "They agree on the sign of each energy that more than one of them gives."], "rates_per_second": {"about": "At 25, 100, 250 and 400 °C, for crossing one copy of that saddle from the site that its barrier counts from, by transition-state theory with no tunnelling or recrossing. Every method takes r²SCAN+rVV10's prefactors, which treat the adatom alone, on a held slab, as a quantum harmonic oscillator. The prefactors haven't been checked against measurements, and an error of 0.1 eV in a barrier changes a rate 49-fold at 25 °C and 5.6-fold at 400 °C.", "hopping, in the easiest direction": {"prefactor": "4.8e11, 4.8e11, 4.8e11, 4.8e11 (from vibrations of 0.7, 0.7 and 3.1 THz at the site, and 1.2 and 2.6 THz across the saddle)", "note": "The barrier is under 3 kT from 100 °C in rev-vdW-DF2. The motion is then no longer by separate hops, and the rate is only a scale.", "r²SCAN+rVV10": "4.1e8, 1.7e9, 8.5e9, 2.1e10", "rev-vdW-DF2": "1.7e10, 3.3e10, 7.2e10, 1.1e11", "PBEsol": "5.4e6, 5.3e7, 7.3e8, 3.1e9", "HSE06": "2.8e7, 2.0e8, 1.8e9, 6.4e9", "fastest_over_slowest": "3.2e3, 6.2e2, 99, 35"}}, "routes_in_r²SCAN+rVV10": {"barrier for hopping, in the easiest direction": "Routes of this height span the whole plane. On the corrected potential one of them has 2 moves, of 1.5 and 1.5 Å, and advances by (2.5, 0.0) Å."}, "sites_and_saddles_in_r²SCAN+rVV10": {"lowest site": {"place": "the site above N", "nearest_neighbours_A": "1 N at 2.29, 2 B at 2.70, 1 B at 2.71", "height_over_the_clean_slab's_outermost_atom_A": 2.34, "most_displaced_atom_of_the_slab": "B, by 0.07 Å", "adatom's_Bader_charge_e": 0.27, "adatom's_Hirshfeld_moment_muB": 4.19, "cell's_moment_muB": 5.0, "highest_filled_and_lowest_empty_level_at_the_sampled_k_points_from_the_vacuum_eV": {"r²SCAN+rVV10": [-3.36, -2.11], "HSE06+D3(BJ)": [-3.79, -2.04]}, "atoms_around_the_adatom_A": "Ta 0.00 0.00 0.00; N 0.01 -0.01 -2.29; B 0.01 1.45 -2.28; B -1.26 -0.74 -2.28; B 1.28 -0.74 -2.28; N -1.25 2.16 -2.34; N -2.50 -0.01 -2.33; N 1.26 2.16 -2.33; N -1.24 -2.18 -2.33; N 2.52 -0.01 -2.33; N 1.26 -2.18 -2.33; B -2.50 1.44 -2.34; B 2.51 1.44 -2.34; B 0.01 -2.90 -2.34"}, "saddle of the hop": {"energy_over_the_lowest_site_eV": 0.182, "place": "0.4 Å from a hexagon's centre", "nearest_neighbours_A": "1 N at 2.37, 1 B at 2.42, 1 B at 2.59, 1 N at 2.68, 1 N at 2.80, 1 B at 2.86", "height_over_the_clean_slab's_outermost_atom_A": 2.2, "most_displaced_atom_of_the_slab": "B, by 0.15 Å", "adatom's_Bader_charge_e": 0.29, "adatom's_Hirshfeld_moment_muB": 2.46, "cell's_moment_muB": 3.0, "highest_filled_and_lowest_empty_level_at_the_sampled_k_points_from_the_vacuum_eV": {"r²SCAN+rVV10": [-4.06, -2.68], "HSE06+D3(BJ)": [-3.74, -2.2]}, "adatom's_rough_share_of_the_motion_along_the_path": 0.73, "atoms_around_the_adatom_A": "Ta 0.00 0.00 0.00; N -0.90 -0.58 -2.11; B -0.93 0.89 -2.05; B 0.35 -1.31 -2.20; N 0.35 1.59 -2.13; N 1.60 -0.57 -2.22; B 1.61 0.88 -2.19; B -2.17 -1.30 -2.13; N -2.18 1.60 -2.21; N 0.35 -2.75 -2.24; B 0.35 3.04 -2.14; B 2.85 -1.30 -2.22; N 2.85 1.59 -2.22; N -3.40 -0.57 -2.16; N -2.16 -2.74 -2.17; B -3.41 0.88 -2.20"}, "other site 1": {"energy_over_the_lowest_site_eV": 0.062, "place": "a hexagon's centre", "nearest_neighbours_A": "1 B at 2.24, 2 N at 2.41, 1 N at 2.42, 1 B at 2.50, 1 B at 2.51", "height_over_the_clean_slab's_outermost_atom_A": 1.99, "most_displaced_atom_of_the_slab": "B, by 0.32 Å", "adatom's_Bader_charge_e": 0.5, "adatom's_Hirshfeld_moment_muB": 2.54, "cell's_moment_muB": 3.0, "highest_filled_and_lowest_empty_level_at_the_sampled_k_points_from_the_vacuum_eV": {"r²SCAN+rVV10": [-4.06, -2.68]}, "atoms_around_the_adatom_A": "Ta 0.00 0.00 0.00; B -1.29 0.74 -1.67; N 0.01 1.44 -1.93; N -1.25 -0.73 -1.93; N 1.24 -0.72 -1.95; B -0.02 -1.47 -2.03; B 1.26 0.75 -2.04; N -2.54 1.46 -1.88; B -0.01 2.90 -1.94; B -2.52 -1.45 -1.94; B 2.50 -1.45 -1.96; N -0.01 -2.90 -2.08; N 2.51 1.45 -2.10"}}, "in_the_other_searches": {"PBEsol": {"lowest site": {"place": "a hexagon's centre", "nearest_neighbours_A": "1 B at 2.22, 1 N at 2.34, 2 N at 2.37, 2 B at 2.44", "size_of_the_adatom's_moment_muB": 2.44}, "saddle of the easiest hop": {"place": "0.7 Å from a hexagon's centre", "nearest_neighbours_A": "1 N at 2.27, 1 B at 2.46, 1 B at 2.52", "size_of_the_adatom's_moment_muB": 2.39}}}, "clean_surface": {"band_edges_on_a_Γ_centred_3x3_mesh_from_the_vacuum_eV": {"r²SCAN+rVV10": [-6.04, -0.84], "HSE06+D3(BJ)": [-6.57, -0.9]}, "the_same_at_the_k_points_of_the_adatom's_runs,_which_can_miss_the_edges": {"r²SCAN+rVV10": [-6.23, -0.84], "HSE06+D3(BJ)": [-6.77, -0.9]}}, "free_atom": {"moment_muB": {"r²SCAN+rVV10": 3.0, "rev-vdW-DF2": 3.0, "PBEsol": 3.0, "HSE06+D3(BJ)": 3.0}}, "notes_on_the_results": {"doubts": ["In r²SCAN+rVV10 the spin differs between a site and its saddle. The barrier assumes that it changes freely, and a crossing of the two states elsewhere on the path could lie higher.", "The methods give the adatom unlike spins at its lowest site, with 4.2 μB in r²SCAN+rVV10, 2.5 μB in rev-vdW-DF2, 2.4 μB in PBEsol and 4.2 μB in HSE06+D3(BJ)."]}, "run_times": ["r²SCAN+rVV10 scan of a sheet's lattice constant in the DFT code (2 atoms): 7 s on 8 vCPUs (AMD EPYC).", "r²SCAN+rVV10 relaxation of a clean slab (50 atoms): 38 s on 16 vCPUs (AMD EPYC).", "search for sites and paths on the learned potential PET-MAD-S v1.6.0 (51 atoms): 94 s on 8 vCPUs (AMD EPYC).", "r²SCAN+rVV10 single points that steer the search in the DFT code, 7 runs (51 atoms): 54 to 206 s each on 16 vCPUs (AMD EPYC, AMD EPYC 9755).", "search for sites and paths on the learned potential PET-OMat-S v1.0.0, corrected to the DFT points so far, 8 runs (51 atoms): 132 to 265 s each on 8 vCPUs (AMD EPYC, Intel Xeon).", "r²SCAN+rVV10 points that settle a minimum, and its search for lower states, in the DFT code, 2 runs (51 atoms): 398 to 832 s each on 16 vCPUs (AMD EPYC, Intel Xeon).", "r²SCAN+rVV10 points that settle a saddle, and its search for lower states, in the DFT code, 2 runs (51 atoms): 509 to 1,034 s each on 16 vCPUs (Intel Xeon).", "r²SCAN+rVV10 single point of a clean slab, with the search for lower states, in the DFT code (50 atoms): 35 s on 16 vCPUs (AMD EPYC).", "r²SCAN+rVV10 states of a free atom in the DFT code (1 atoms): 64 s on 8 vCPUs (AMD EPYC).", "r²SCAN+rVV10 single point of a clean slab, for its band edges, in the DFT code (50 atoms): 6 s on one H200.", "r²SCAN+rVV10 single points for the adatom's vibrations in the DFT code, 2 runs (51 atoms): 157 to 224 s each on 16 vCPUs (AMD EPYC 9755).", "rev-vdW-DF2 scan of a sheet's lattice constant in the DFT code (2 atoms): 8 s on 8 vCPUs (AMD EPYC).", "rev-vdW-DF2 relaxation of a clean slab, 2 runs (50 atoms): 7 to 60 s each on 16 vCPUs (AMD EPYC).", "rev-vdW-DF2 single point of a clean slab, with the search for lower states, in the DFT code (50 atoms): 23 s on 16 vCPUs (AMD EPYC).", "rev-vdW-DF2 states of a free atom in the DFT code (1 atoms): 44 s on 8 vCPUs (AMD EPYC).", "rev-vdW-DF2 points that settle a minimum, and its search for lower states, in the DFT code, 2 runs (51 atoms): 283 to 379 s each on 16 vCPUs (AMD EPYC).", "rev-vdW-DF2 points that settle a saddle, and its search for lower states, in the DFT code (51 atoms): 557 s on 16 vCPUs (AMD EPYC).", "PBEsol scan of a sheet's lattice constant in the DFT code (2 atoms): 7 s on 8 vCPUs (AMD EPYC).", "PBEsol relaxation of a clean slab, 2 runs (50 atoms): 7 to 28 s each on 16 vCPUs (AMD EPYC).", "PBEsol single point of a clean slab, with the search for lower states, in the DFT code (50 atoms): 20 s on 16 vCPUs (AMD EPYC).", "PBEsol states of a free atom in the DFT code (1 atoms): 22 s on 8 vCPUs (AMD EPYC).", "PBEsol points that settle a minimum, and its search for lower states, in the DFT code, 3 runs (51 atoms): 121 to 299 s each on 16 vCPUs (AMD EPYC).", "PBEsol points that settle a saddle, and its search for lower states, in the DFT code, 3 runs (51 atoms): 138 to 1,528 s each on 16 vCPUs (AMD EPYC, Intel Xeon).", "PBEsol single points that steer the search in the DFT code, 2 runs (51 atoms): 59 to 75 s each on 16 vCPUs (AMD EPYC 9755, Intel Xeon Platinum 8124M).", "HSE06+D3(BJ) single point of a clean slab, with the search for lower states, in the DFT code (50 atoms): 27 s on one H200.", "HSE06+D3(BJ) states of a free atom in the DFT code (1 atoms): 63 s on 8 vCPUs (AMD EPYC).", "HSE06+D3(BJ) single point of a clean slab, for its band edges, in the DFT code (50 atoms): 14 s on one H200.", "HSE06+D3(BJ) single points, with the search for lower states, in the DFT code (51 atoms): 53 s on one H100."]}